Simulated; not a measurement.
{"formula": "CaRhF6", "space_group": "R-3", "property": "lattice thermal conductivity", "of": {"temperature_K": 600}, "method": {"name": "the phonons' Boltzmann equation with three-phonon, four-phonon and isotope scattering but none by spins, and wave-like tunnelling between branches, on forces from r²SCAN", "program": "The DFT code, phono3py 4.13 and FourPhonon 1.3, with our own scripts for the force constants", "known_error": "Our test against measurement left out runs that failed such a check."}, "notes": ["The crystal is taken as perfectly ordered, and any mixing of its elements on one kind of site, as in a solid solution, would usually lower the conductivity, and greatly if their masses differ widely.", "The forces are those of the ferromagnetic state that was calculated, at 0 K. Heat that the spins carry is left out, and so is their scattering of phonons. That scattering would lower the lattice's part, above all where the spins are disordered. In our test at 300 K, MnF₂, MnO and MnTe, and NiO and Fe₂O₃ with a U, came out at 0.7 to 1.4 times their measured conductivities, but Cr₂O₃ at 3.4 times.", "Wavevectors q are in the reciprocal axes of the conventional cell.", "The remaining notes are on the crystal's structure and ground state.", "r²SCAN can choose the wrong magnetic order, or give one to a crystal that really has none."], "caution": "Some of these results are doubtful; see the notes after them.", "structure": {"cell": {"a": 5.248, "c": 14.638}, "sites": [["Ca", "3a", 0, 0, 0], ["Rh", "3b", 0, 0, 0.5], ["F", "18f", -0.0038, 0.2933, 0.4232]], "relaxed_in": "r²SCAN", "starting_structure": "a calculated one from the Materials Project"}, "values": {"conductivity_W_per_m_K": null}, "ground_state": {"method": "r²SCAN", "program": "dft", "energy_above_hull_meV_per_atom": 0, "magnetic_order": "ferromagnetic", "kind_of_order_is_decided_in_this_method": false}, "notes_on_the_results": {"notes": ["The conductivity isn't settled, since the fitted force constants miss the cubic forces by 32.9%, where the limit is 25%. That is a failure of the fit, which in a magnet or a metal can come of the electrons changing their state as the atoms move.", "Its phonons' widths are on average 18.2% of their frequencies, counting none as over 100%, where we trust this perturbation theory only up to 8%. Without four-phonon scattering, whose calculated rates are unsure once they are so high, the mean width would be 9.4%. The solution itself came to 1.14 W/(m K), as a mean over directions. That and the figures below may be far off, and count as no values. In our tests, crystals that were too anharmonic mostly came out at 0.4 to 0.9 times their measured conductivities, but CuI at 4 times. The force constants were fitted to the forces in 170 randomly displaced supercells, with Born charges found by perturbation theory with PBEsol+U, on the crystal as relaxed in that, with a U of 3.5 eV on Rh.", "By direction, the solution came to 1.03 W/(m K) in the plane of a and b, and 1.38 along c.", "The heat capacity is 2.71 MJ/(m³ K). In displacements as large as classical thermal motion's, the cubic forces are 28% of the harmonic ones. The strongest bonds set that figure, which says little of a loosely held atom. Over all the modes, most of which carry little heat, the phonons' widths are on average 18.2% of their frequencies, and would be 9.4% without four-phonon scattering. Four-phonon collisions make 38% of the scattering of those that carry the heat.", "Half of the heat is carried by phonons below 39 cm⁻¹, and nine tenths below 279, in a spectrum that reaches 657 and whose widest gap runs from 471 to 554. Half is carried by free paths of over 2.8 nm, in modes that hold 1.1% of the heat capacity. Half is carried by phonons that are faster than 2.5 km/s, and half by those that live longer than 1.0 ps. These medians follow whichever modes still carry the heat, so more scattering can raise them.", "By frequency, in steps of 50 cm⁻¹ from zero, the shares of the heat are 62, 11, 6, 2, 5, 7, 2, 0 and 2%, with 3% above 450. By branch, counted from the lowest at each wavevector, the first 6 carry 27, 30, 14, 2, 2 and 5%, and the other 18 together 21%.", "These are the 8 modes with the largest shares of the heat on this mesh of 1,089 wavevectors, each with its number of equivalent wavevectors, its frequency, speed and lifetime, and their joint share: branch 2 at q = (1/11, 0, 0), ×6, 16 cm⁻¹, 3.9 km/s, 7.5 ps, 7.6%; branch 1 at q = (1/11, 0, 0), ×6, 10 cm⁻¹, 3.3 km/s, 5.6 ps, 4.1%; branch 3 at q = (1/11, 0, 0), ×6, 25 cm⁻¹, 4.2 km/s, 3.3 ps, 4.0%; branch 2 at q = (0, 1/11, 1/3), ×6, 21 cm⁻¹, 3.3 km/s, 5.1 ps, 3.8%; branch 3 at q = (0, 0, 1/3), ×2, 29 cm⁻¹, 3.7 km/s, 4.9 ps, 2.0%; branch 1 at q = (0, 1/11, 1/3), ×6, 15 cm⁻¹, 2.4 km/s, 5.2 ps, 2.0%; branch 3 at q = (1/11, 0, 1/3), ×6, 39 cm⁻¹, 4.0 km/s, 1.6 ps, 1.8%; branch 2 at q = (1/11, 0, 1/3), ×6, 32 cm⁻¹, 3.9 km/s, 1.4 ps, 1.4%. The modes nearest Γ also stand for the longer waves that the mesh misses, so their shares, and those of the lowest frequencies, depend on the mesh. The four-phonon rates are sampled at random, so the lifetime and share of a mode that is scattered mostly that way can be far off.", "It would be 33% higher without four-phonon scattering, the same with one isotope of each element, and the same by relaxation times. Tunnelling between modes gives 58% of it, or 0.67 W/(m K), which is left out of the shares of the heat above. Our own correction for the longest sound waves, which phono3py's mesh samples poorly, gives 5% of the conductivity. In grains of 100 nm, whose walls scatter every phonon, it is 1.11 W/(m K), or 97% as much. Of the heat in those grains, tunnelling aside, half is carried below 41 cm⁻¹ and nine tenths below 286, and the lowest three branches carry 68%. With the bulk crystal's tunnelling, the conductivity within such a grain is 1.00 W/(m K) along a, 1.00 along b and 1.33 along c. Tunnelling isn't calculated again for the mean values without four-phonon scattering, with one isotope of each element and in grains, but is held at 0.67 W/(m K).", "By the fitted force constants, the lowest optical mode at Γ is 108 cm⁻¹, with 100% of its kinetic energy on F; and the lowest mode of the waves that double the cell, at q = (0, 1/2, 1), is 37 cm⁻¹, moving the atoms mostly perpendicular to c, with 43% of its kinetic energy on F, 42% on Rh and 16% on Ca. Under 40 cm⁻¹ the fit can be off by tens of cm⁻¹, and can hide a weak instability.", "At 600 K its phonons are strongly damped. Heat then also shifts their frequencies, which is left out, and can change the value by a third or more.", "A separate calculation of its harmonic spectrum, by frozen waves, found no imaginary mode at its own wavevectors.", "The remaining notes are on the crystal's structure and ground state.", "Learned potentials relaxed some other structures of this formula and put them higher, and DFT didn't calculate them, so one may still be lower.", "The magnetic order is undecided, since the lowest states are too close to rank with confidence.", "The gap depends on the order: in r²SCAN and on the same k-points, another state, with opposed spins and no net moment, has a gap that is 0.12 eV wider.", "Without a U, the gap in r²SCAN of a compound with moments on an open d shell can be several times too narrow.", "The ground state leaves out spin–orbit coupling, which is strong on Rh, and can change or remove the moments, and with them the order and any gap."]}, "run_times": {"this_property": ["Drawing of randomly displaced supercells: 1 s on 4 vCPUs (Intel Xeon).", "r²SCAN single point, 174 runs (spin-polarised): from 28 s (24 atoms, 60 k-points) to 3.5 min (40 atoms, 84 k-points) on 16 vCPUs (AMD EPYC), summing to 3.7 h.", "PBEsol+U single point, 5 runs (8 atoms, spin-polarised): from 6 s (98 k-points) to 12 s (7×7×7 k-mesh) on 4 vCPUs (AMD EPYC), summing to 36 s.", "PBEsol+U search for the lowest filling of the orbitals, 2 runs (8 atoms, 25 k-points, spin-polarised, light settings): 3 to 14 s each on 4 vCPUs (AMD EPYC).", "PBEsol+U relaxation (8 atoms, 98 k-points, spin-polarised, 7 steps): 13 s on 4 vCPUs (AMD EPYC).", "PBEsol+U single point with band energies, 2 runs (8 atoms, 7×7×7 k-mesh, spin-polarised): 17 s (bands at 52 k-points) and 18 s (bands at 92 k-points) on 4 vCPUs (AMD EPYC).", "PBEsol+U DFPT permittivity and Born charges with their ground state (8 atoms, 6×6×6 k-mesh, 6×6×6 k-mesh for the field's response in a reduced basis, 8×8×8 k-mesh for the sum of the electric susceptibility, spin-polarised): 2.1 min on 16 vCPUs (AMD EPYC).", "phono3py and FourPhonon, phonon Boltzmann transport with three-phonon scattering and randomly sampled four-phonon processes, after a fit of force constants to given forces (8 atoms, 1,089 three-phonon q-points): 3.1 min on 16 vCPUs (AMD EPYC).", "Together these used 61 vCPU-hours."]}}